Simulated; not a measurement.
{"formula": "SrCa5Sb4", "space_group": "C2/m", "property": "Mössbauer parameters", "of": {"nucleus": "121Sb"}, "method": {"name": "r²SCAN+rVV10", "program": "dft", "known_error": "In our tests its isomer shifts missed 16 measured ones by 0.5 mm/s on average, and its quadrupole couplings missed 83 measured ones of various elements, three of them Sb's, by 10% in the median."}, "notes": ["The parameters are for atoms at rest. Velocities are for the γ ray of 37.13 keV. The coupling is eQVzz, for the ground level's tabulated quadrupole moment Q of −543 mb (Stone, IAEA, INDC(NDS)-0833, 2021). A site's number counts its element's sites in the structure's order.", "The isomer shift is against InSb, from the density at the nucleus by a straight line that is fitted to the measured shifts of 16 sites. In our tests that line put InSb itself at +0.47 mm/s, and not at zero. How well it ranks similar crystals hasn't been tested.", "Spin–orbit coupling is left out, which can move the gradients at and beside Sb. In our tests it moved some heavy elements' by next to nothing, and Bi's in Bi₂Se₃ by over half.", "The remaining notes are on the crystal's structure and ground state.", "Without spin–orbit coupling, a narrow gap in r²SCAN+rVV10 of a compound of Sb, Te, Hg or Tl can be too wide as well as too narrow."], "values": {"sites": {"Sb1": {"isomer_shift_mm_per_s": 1.56, "quadrupole_coupling_mm_per_s": 2.23, "Vzz_1e21_V_per_m2": -5.1, "asymmetry": 0.69, "Vzz_axis": "along b"}, "Sb2": {"isomer_shift_mm_per_s": 1.31, "quadrupole_coupling_mm_per_s": 3.81, "Vzz_1e21_V_per_m2": -8.7, "asymmetry": 0.22, "Vzz_axis": "at 42° to its shortest bond (to Ca)"}}, "mean_isomer_shift_mm_per_s": 1.43}, "structure": {"cell": {"a": 17.311, "b": 5.066, "c": 7.878, "beta": 94.4}, "sites": [["Sr", "2a", 0, 0, 0], ["Ca", "2c", 0, 0, 0.5], ["Ca", "4i", 0.3303, 0, 0.9979], ["Ca", "4i", 0.3425, 0, 0.5245], ["Sb", "4i", 0.19, 0, 0.2461], ["Sb", "4i", 0.4686, 0, 0.2588]], "relaxed_in": "r²SCAN+rVV10", "starting_structure": "a calculated one from the Alexandria database"}, "ground_state": {"method": "r²SCAN+rVV10", "program": "dft", "energy_above_hull_meV_per_atom": 82, "magnetic_order": "none"}, "notes_on_the_results": {"notes": ["By Löwdin's projections, Sb1's valence shell holds 1.58 s and 4.35 p electrons, of which the p orbital along the axis of Vzz holds 1.47 electrons, and the two across it 1.44 each on average; Sb2's valence shell holds 1.55 s and 4.21 p electrons, of which the p orbital along the axis of Vzz holds 1.41 electrons, and the two across it 1.40 each on average. These counts move charge from anions to cations, so they compare only between sites with like neighbours, and to about 0.03 electron. In our tests an imbalance of under 0.2 electron followed the gradient poorly. In a few test crystals an s electron was worth about −19 mm/s of shift, and a p electron +1."]}, "run_times": {"this_property": ["r²SCAN+rVV10 single point with electric field gradients (10 atoms, 128 k-points): 10 s on 16 vCPUs (AMD EPYC).", "r²SCAN+rVV10 single point (10 atoms, 128 k-points): 16 s on 16 vCPUs (AMD EPYC).", "Together these used 6.9 vCPU-minutes."]}}